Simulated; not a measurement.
{"formula": "Pu3Pd4", "space_group": "R-3", "property": "orbital make-up of the electronic states", "method": {"name": "r²SCAN, with Löwdin's projections of the states", "program": "our DFT code", "known_error": "In our tests on 61 crystals, our DFT code and VASP agreed within 0.05 eV on a centre and 1 point on a share nine times in ten, but another choice of orbitals often changes a share by 10 to 60% of itself, and typically moves a centre by 0.1 eV, or by 0.3 for an early metal's d and 0.7 for a metal's p."}, "notes": ["Our DFT code projects the states on free atoms' orbitals, made orthogonal by Löwdin's method, and our own script averages over energy, so counts and shares are approximate.", "A shell's centre is the mean energy of the middle 80% of its filled states, over all its element's atoms, and its marks are the means around their 10% and 90% points. Its count includes its share of the bonds, so a formally empty shell has one too.", "Energies are from the Fermi level, and states are counted down to −12 eV, or −17 for Pu 6d. A shell may have gaps between its marks, so its centre is a mean and needn't be a level. Weight in a distant band can pull a mark far out, and the centre too.", "In reality the 5f states of Pu are much changed by spin–orbit coupling and by correlation, which are left out, so their figures are only a rough guide.", "Densities of states are of both spins, and are converged to about 5%, except beside narrow peaks and in dips. Those at the Fermi level are averaged over about 0.1 eV, so beside a steep edge they take in its tail.", "The rest of the states lies in shells that aren't named, such as most elements' outer s, or in no orbital, as between the atoms. Most metals' empty p shells aren't projected on, so their neighbours' counts and shares take in part of that weight.", "The d shell of Pu is wide enough to take in part of the neighbours' states, so its weight in the filled states and at the Fermi level can be too high.", "The remaining notes are on the crystal's structure and ground state.", "A partly filled 5f shell has several states in r²SCAN, and a calculation can end in one that is up to 0.1 eV per atom above the lowest, with another gap and another ranking of the magnetic orders. In our tests, r²SCAN's volumes for metals with moments on plutonium ran from 6% too small to 10% too large.", "The ground state's moments on plutonium are the spins alone, without the orbital moments that spin–orbit coupling brings. The real moments on plutonium, and their order, may be quite different, and in many such metals they vanish.", "DFT can miss strong correlation in the 5f bands of plutonium, so the real states at the Fermi level may be quite different.", "r²SCAN can give a metal moments that are too large, or that the real one lacks, and can choose the wrong order."], "caution": "The crystal's structure or ground state is in some doubt; see the notes after the results.", "structure": {"cell": {"a": 13.501, "c": 5.729}, "sites": [["Pu", "18f", 0.0461, 0.2117, 0.241], ["Pd", "3a", 0, 0, 0], ["Pd", "3b", 0, 0, 0.5], ["Pd", "18f", 0.056, 0.2748, 0.7261]], "relaxed_in": "r²SCAN", "starting_structure": "a measured one from the Crystallography Open Database"}, "values": {"filled_shells": {"Pu 6d": {"electrons_per_atom": 2.2, "centre_eV": -2.64, "lower_mark_eV": -4.5, "upper_mark_eV": -0.5}, "Pu 5f": {"electrons_per_atom": 5.3, "centre_eV": -1.1, "lower_mark_eV": -2.4, "upper_mark_eV": -0.4}, "Pd 4d": {"electrons_per_atom": 9.2, "centre_eV": -3.36, "lower_mark_eV": -4.3, "upper_mark_eV": -2.1}}, "states_at_the_fermi_level_per_eV_per_atom": 0.8, "mean_states_per_eV_per_atom_in_ranges_from_the_fermi_level": {"−1.5 to 0 eV": 1.62, "−0.3 to 0 eV": 0.79, "0 to 0.3 eV": 1.14, "0 to 1.5 eV": 1.12}, "shares_at_the_fermi_level_percent": {"Pu 5f": 56, "Pu 6d": 26, "Pd 4d": 8, "the rest": 10}, "states_at_the_fermi_level_per_eV_per_atom_of_its_element": {"Pu 6d": 0.5, "Pu 5f": 1.05, "Pd 4d": 0.11}}, "ground_state": {"method": "r²SCAN", "program": "our DFT code", "energy_above_hull_meV_per_atom": 4, "magnetic_order": "ferromagnetic", "kind_of_order_is_decided_in_this_method": false}, "notes_on_the_results": {"notes": ["Within 1.5 eV of the Fermi level the density of states, per eV and atom and averaged over about 0.1 eV, is highest (2.36) at −1.20 eV. It stays above half of that from −1.78 to −0.93 eV, which reaches beyond those 1.5 eV. Within 1.5 eV of the Fermi level it is lowest (0.75) at −0.05 eV.", "The remaining notes are on the crystal's structure and ground state.", "The magnetic order is undecided, since the lowest states are too close to rank with confidence."]}, "run_times": {"this_property": ["Our DFT code, r²SCAN single point with density of states, with its SCF unconverged (14 atoms, 7×7×7 k-mesh, 13×13×13 k-mesh for the density of states, spin-polarised): 4.8 min on 16 vCPUs (AMD EPYC).", "Our DFT code, r²SCAN single point with density of states (14 atoms, 7×7×7 k-mesh, 13×13×13 k-mesh for the density of states, spin-polarised): 7.7 min on 32 vCPUs (AMD EPYC).", "Together these used 5.4 vCPU-hours."]}}